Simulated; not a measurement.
{"formula": "YBi2F11", "space_group": "Ibam", "property": "Bader charges", "method": {"name": "r²SCAN, with Bader's analysis of the density", "program": "our DFT code", "known_error": "In our tests on over 100 crystals, our DFT code's and VASP's mean charges of an element differed by 0.01 e in the median, and by about 0.3 e at most, in perchlorates, where our DFT code's match a calculation with all the electrons."}, "notes": ["Sites are numbered by element in the order of the structure's list, and are given only where an element's atoms differ by 0.05 e or more.", "A Bader charge is not an oxidation state: in a salt it's usually smaller, and in an alloy it also counts how the atoms share the space.", "Our own script averages the atoms' charges, and gives any maximum of the density on a bond between two like atoms of a non-metal or metalloid to those atoms.", "Electrons between the atoms, as in an electride, count as an atom's unless the density has a maximum there.", "The values leave out spin–orbit coupling."], "caution": "The crystal's structure or ground state is in some doubt; see the notes after the results.", "structure": {"cell": {"a": 8.13, "b": 10.205, "c": 10.772}, "sites": [["Y", "4a", 0, 0, 0.25], ["Bi", "8j", 0.1444, 0.3187, 0], ["F", "4d", 0.5, 0, 0], ["F", "8j", 0.1326, 0.7156, 0], ["F", "16k", 0.0985, 0.1777, 0.1432], ["F", "16k", 0.2173, 0.0706, 0.365]], "relaxed_in": "r²SCAN", "starting_structure": "a calculated one from the Alexandria database"}, "values": {"mean_charges_e": {"Y": 2.46, "Bi": 2.66, "F": -0.71}, "charges_of_unlike_sites_e": {"F1": -0.63, "F2": -0.67, "F3": -0.72, "F4": -0.73}, "mean_basin_volumes_Å3": {"Y": 12.0, "Bi": 13.9, "F": 15.2}}, "ground_state": {"method": "r²SCAN", "program": "our DFT code", "energy_above_hull_meV_per_atom": 58, "magnetic_order": "none"}, "notes_on_the_results": {"notes": ["The basins leave out 8% of the cell, where the density is under 0.001 electrons per bohr³.", "The remaining notes are on the crystal's structure and ground state.", "The ground state's bands, in r²SCAN, touch or overlap only slightly, and that functional can close a real gap."]}, "run_times": {"this_property": ["Our DFT code, r²SCAN single point with Bader charges (28 atoms, 6×6×6 k-mesh): 23 s on 16 vCPUs (AMD EPYC)."]}}